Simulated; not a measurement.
{"formula": "Ba3Ag9Al2", "space_group": "Immm", "property": "electric field gradients and quadrupole couplings", "method": {"name": "r²SCAN", "program": "dft", "known_error": "In our tests on 74 crystals, 83 quadrupole couplings of various elements lay typically 10% from the measured ones, and within 25% four times in five, though small ones can be far off."}, "notes": ["The gradients are for atoms at rest. Vzz is the tensor's principal value of largest size. A coupling is the size of eQVzz/h, for the isotope's tabulated quadrupole moment Q (Stone, IAEA, INDC(NDS)-0833, 2021). A site's number counts its element's sites in the structure's order."], "caution": "Some of these results are doubtful; see the notes after them.", "values": {"sites": {"Ba1": {"Vzz_1e21_V_per_m2": -12.0, "asymmetry": 0.72, "isotope": "137Ba", "quadrupole_coupling_size_MHz": 68.7, "highest_NQR_line_MHz": 37.2}, "Ba2": {"Vzz_1e21_V_per_m2": 8.28, "asymmetry": 0.42, "isotope": "137Ba", "quadrupole_coupling_size_MHz": 47.3, "highest_NQR_line_MHz": 24.3}, "Ag1": {"Vzz_1e21_V_per_m2": -9.33, "asymmetry": 0.24}, "Ag2": {"Vzz_1e21_V_per_m2": 9.68, "asymmetry": 0.08}, "Ag3": {"Vzz_1e21_V_per_m2": 11.1, "asymmetry": 0.2}, "Al": {"Vzz_1e21_V_per_m2": 2.46, "asymmetry": 0.17, "Vzz_axis": "along b", "isotope": "27Al", "quadrupole_coupling_size_MHz": 8.71, "highest_NQR_line_MHz": 2.6}}}, "structure": {"cell": {"a": 4.7, "b": 10.975, "c": 13.576}, "sites": [["Ba", "2a", 0, 0, 0], ["Ba", "4i", 0, 0, 0.3044], ["Ag", "2d", 0.5, 0, 0.5], ["Ag", "8l", 0, 0.283, 0.105], ["Ag", "8l", 0, 0.3094, 0.3119], ["Al", "4h", 0, 0.2311, 0.5]], "relaxed_in": "r²SCAN", "starting_structure": "a guess, made by putting other elements into a known structure and scaling its cell"}, "ground_state": {"method": "r²SCAN", "program": "dft", "energy_above_hull_meV_per_atom": 90, "magnetic_order": "none"}, "notes_on_the_results": {"notes": ["By Löwdin's projections, Al's p orbital along the axis of Vzz holds 0.80 electrons, and the two across it 0.91 each on average. These counts move charge from anions to cations, so they compare only between sites with like neighbours, and to about 0.03 electron. In our tests an imbalance of under 0.2 electron followed the gradient poorly.", "At Ba1, Ba2, Ag1, Ag2 and Ag3, a coarser mesh of k-points may change the gradient by up to a quarter, or by 0.04 × 10²¹ V/m² where it is small.", "The remaining notes are on the crystal's structure and ground state.", "The crystal's relaxation moved far from the starting structure."]}, "run_times": {"this_property": ["r²SCAN single point with electric field gradients, 2 runs (14 atoms): 14 s (288 k-points) and 28 s (576 k-points) on 16 vCPUs (AMD EPYC).", "r²SCAN single point (14 atoms, 288 k-points): 12 s on 16 vCPUs (AMD EPYC).", "Together these used 14 vCPU-minutes."]}}